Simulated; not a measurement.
{"material": "amorphous Hf₅₄La₄₆ oxide", "nominal_atomic_percent": {"Hf": 19.49, "La": 16.61, "O": 63.9}, "how_its_cells_were_made": "The learned potential PET-MAD-S 1.6 cooled 6 melts of about 97 atoms (starting temperature 4200 to 4500 K) at 96 to 280 K/ps, with its pressure corrected to DFT's, to 45% of their starting temperature, and then to 300 K in a few ps. VASP, in r²SCAN+rVV10 without spin, then relaxed each glass's atoms and volume at 0 K. Springs kept the hot anions from pairing. So fast a quench leaves more disorder than a real glass has, and the composition may really crystallise or unmix.", "cell": "Number 4 of 6. One cell's values scatter about the glass's.", "atoms_in_the_cell": {"Hf": 19, "La": 16, "O": 62}, "structure": {"method": "A learned potential's quench, last relaxed in r²SCAN+rVV10 by our DFT code.", "cubic_cell_side_angstrom": 11.164, "positions_angstrom": {"Hf": [[3.95, 6.35, 3.09], [0.59, 7.15, 8.28], [3.24, 1.26, 0.66], [3.76, 1.44, 4.3], [8.37, 6.85, 7.41], [6.49, 0.81, 5.9], [9.81, 8.48, 11.01], [10.32, 8.36, 5.16], [9.98, 4.62, 5.23], [9.64, 0.96, 4.89], [6.68, 1.51, 2.61], [4.48, 9.46, 2.28], [1.65, 0.73, 6.85], [2.29, 7.68, 5.36], [2.51, 4.39, 6.13], [5.54, 8.16, 5.2], [4.64, 10.17, 7.61], [7.05, 4.95, 9.59], [10.29, 5.2, 10.51]], "La": [[2.14, 6.14, 0.13], [9.91, 1.43, 0.61], [5.99, 4.44, 5.37], [4.62, 2.4, 8.4], [8.2, 9.53, 2.7], [1.25, 3.78, 2.94], [6.33, 7.87, 10.93], [1.99, 10.08, 9.97], [5.21, 3.99, 0.96], [6.61, 0.19, 10.46], [9.71, 10.43, 8.19], [1.19, 2.82, 9.64], [4.33, 6.74, 8.15], [8.55, 2.47, 8.04], [0.93, 10.63, 2.92], [8.26, 5.7, 2.57]], "O": [[9.78, 6.73, 9.09], [6.49, 2.61, 6.85], [2.3, 7.58, 9.39], [8.36, 0.53, 6.62], [4.89, 0.0, 3.35], [5.26, 1.61, 1.13], [4.3, 0.9, 6.31], [9.1, 7.58, 3.85], [10.66, 1.42, 3.14], [6.16, 8.42, 3.33], [6.51, 3.03, 9.78], [8.26, 5.23, 11.1], [2.66, 10.46, 7.76], [3.87, 0.5, 10.01], [2.1, 0.42, 4.85], [6.07, 0.37, 8.16], [0.47, 4.26, 0.61], [3.93, 8.47, 6.56], [2.72, 1.82, 2.57], [10.03, 3.3, 9.83], [5.71, 5.44, 2.82], [9.46, 2.79, 5.78], [0.75, 3.89, 5.38], [6.0, 9.94, 6.03], [10.21, 6.3, 6.38], [0.66, 0.67, 8.71], [1.21, 1.1, 0.24], [10.97, 0.34, 6.27], [7.95, 0.49, 1.4], [5.95, 9.78, 0.98], [2.22, 2.66, 7.37], [9.07, 8.65, 6.8], [0.92, 8.52, 4.1], [2.92, 10.36, 1.31], [8.79, 0.84, 9.79], [3.65, 8.43, 3.92], [11.14, 8.92, 9.4], [2.15, 5.97, 4.23], [3.47, 3.46, 4.67], [3.99, 7.56, 1.4], [10.3, 4.75, 3.3], [9.96, 10.13, 4.25], [7.32, 3.25, 2.1], [8.07, 4.79, 7.85], [3.28, 3.07, 10.81], [6.68, 6.98, 6.3], [8.33, 7.78, 1.09], [11.06, 6.89, 0.34], [7.73, 0.54, 4.14], [5.22, 5.6, 10.34], [10.39, 9.97, 1.04], [4.45, 6.34, 5.14], [4.31, 4.51, 7.35], [6.93, 6.87, 8.88], [8.07, 5.05, 4.79], [0.77, 8.38, 6.65], [8.25, 9.29, 10.0], [2.13, 6.25, 6.96], [5.77, 2.19, 4.36], [3.14, 4.95, 1.89], [4.97, 8.99, 9.17], [0.84, 5.28, 9.28]]}}, "density": {"method": "The volume that VASP's r²SCAN+rVV10 gave after the learned potential's quench.", "known_error": "It was 4% from the measured density (root mean square) in 45 oxide glasses and dense films.", "g_per_cm3": 7.88}, "thermal_conductivity": {"method": "Calculated by the harmonic theory of Allen and Feldman, in r²SCAN+rVV10 without spin, by our plane-wave PAW DFT code. That relaxed the cell's atoms again at its volume, to 0.003 eV/Å, and found its force constants by perturbation theory, at 500 eV and Γ. They were interpolated to 4×4×4 wavevectors, with the long-ranged forces of the Born charges. A mode's diffusivity sums its couplings to the others by the heat flux, and we gave that sum's delta function a Gaussian's standard deviation of 0.98 meV, which is four spacings of the lower half of the modes. The modes have Bose–Einstein statistics, and the structure is frozen at every temperature. Anharmonicity, the long free paths of sound waves, any electrons' heat and a film's interfaces are left out.", "known_error": "It usually reads low, and it failed its check on films. For about 55 bulk oxide glasses at room temperature, it gave a median 0.8 of the measured value, and 0.65 to 1.1 for eight in ten. About a quarter of those were measured as diffusivities, which we multiplied by our own heat capacities. For 19 oxide and nitride films the median was 0.8 too, but that range was 0.5 to 1.6, and it predicted the changes between one laboratory's films no better than assuming none. In–Zn and In–Ga–Zn oxides read 0.45 to 0.75, and no oxide of Hf or Zr could be checked. Other temperatures are nearly unchecked, and the cold values can be much lower still, as Si₃N₄'s was at 100 K.", "at_300_k_w_per_m_k": 0.76, "along_x_y_and_z_at_300_k_w_per_m_k": [0.78, 0.763, 0.736], "by_temperature_w_per_m_k": {"100 K": 0.412, "150 K": 0.548, "200 K": 0.646, "250 K": 0.713, "300 K": 0.76, "400 K": 0.816, "500 K": 0.846, "600 K": 0.864}}, "dielectric_response": {"method": "Perturbation theory in r²SCAN+rVV10 by our DFT code, on a shifted 2×2×2 mesh, with the ions' part from the harmonic modes at Γ. One soft mode can dominate that part in a cell.", "known_error": "These weren't themselves checked against measurements. In 356 oxide cells both constants were a median 2% above those of a method in VASP, whose static constant erred by about 25% against measured oxides. That one was 1.6 to 1.8 times too high for five of nine films with much La or Zr, and only 0.4 to 0.6 of the four highest measured constants, those of Nb₂O₅, SrTa₂O₆, LaLuO₃ and a bismuth borate.", "electronic_dielectric_constant": 4.27, "static_dielectric_constant": 23.5, "mean_born_charges_e": {"Hf": 4.8, "La": 4.21, "O": -2.56}}, "notes_on_the_results": {"remarks": ["1 of the 6 melts showed Bragg peaks at first, and ended amorphous only when cooled again, faster."]}, "run_times": ["r²SCAN+rVV10 relaxation, perturbation theory with a field and Allen–Feldman sums in our DFT code (97 atoms): 802 s on 16 vCPUs (AMD EPYC)."]}